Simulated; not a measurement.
{"material": "amorphous SiO₂/largely crystalline HfO₂ with an oxide layer of 75% Ba and 25% Rb", "family": "dipole layers between amorphous silica and largely crystalline hafnia", "design": {"dopant": "Ba", "codopant": "Rb", "share": 25}, "added_cations_1e14_per_cm2": {"Ba": 5.44, "Rb": 1.81}, "method": "Learned potentials made this structure. NEP89 quenched the two films, and PET-MAD relaxed them, and then, with every mass set to 25 u, melted the middle of the stack at 5000 K, held it at 3200 K for 4.5 ps, cooled it to 1400 K in 9 ps and then to 100 K, and relaxed it. r²SCAN at 500 eV (PAW, Γ point, dipole correction) then relaxed it for up to 12 steps, towards 0.12 eV/Å. Atoms tagged 0 stayed where the potentials put them, and those tagged 2 moved as one body. The undoped stacks' and crystalline oxides' values were calculated beforehand in the DFT code, with the same PAW files. A threshold shift is the vacuum step of a blank, which is the same stack with a layer of HfO₂, less this stack's.", "check_against_measurements": "This method missed its check: for six elements, differences between mean shifts were 0.32 V off, where 0.25 was allowed and predicting no change gives 0.44. That supports a large change's direction, and not its size. The other quantities are unchecked. No measured shift was compared for Ba. No measured shift was compared for Rb.", "limits": "There is no silicon channel, gate metal or fixed charge, and the layer was put at the interface by hand. The potentials have no explicit long-range electrostatics. PET-MAD's energies favour large dipoles more than r²SCAN's do, so it probably exaggerates differences between layers. The slab's free faces can set its gap. The melt's height is fixed by an assumed volume for each oxide, which the added thickness mostly repeats.", "note": "This is one small glass. Its step scatters from glass to glass by 0.6 to 1.2 V, depending on the layer, so only the mean of many is a prediction. A state's shares are as the DFT code divides it among the atoms, and another division would give other shares.", "zero_of_the_shifts": "The blank only adds HfO₂ to HfO₂, which should shift nothing, yet its vacuum step lies 0.26 ± 0.05 V from that of the stack with no layer, for an unknown cause. So the zero of these shifts is unsure by about that much, and those from the blank were mostly more negative than the measured ones.", "threshold_shift_of_all_cells_V": {"mean": -1.419, "standard_error": 0.091, "cells": 123, "mean_from_the_stack_with_no_layer": -1.155}, "r2SCAN": {"vacuum_step_hafnia_less_silica_eV": 0.166, "slab_gap_eV": 3.779, "highest_filled_state_shares": {"Si": 0.0, "O": 0.96, "Hf": 0.04, "Ba": 0.0, "Rb": 0.0}, "lowest_empty_state_shares": {"Si": 0.02, "O": 0.54, "Hf": 0.34, "Ba": 0.1, "Rb": 0.0}, "threshold_shift_V": -1.692, "largest_force_left_eV_per_angstrom": 0.435, "dopants": {"Ba": {"effective_coordination_number": 5.86, "oxygen_bond_angstrom": 2.688, "share_of_its_oxygens_on_Si": 0.56, "share_of_its_oxygens_on_Hf": 0.52}, "Rb": {"effective_coordination_number": 8.74, "oxygen_bond_angstrom": 2.962, "share_of_its_oxygens_on_Si": 0.94, "share_of_its_oxygens_on_Hf": 0.25}}, "Si_O_Si_bridges": 42, "oxygens_on_one_Si": 12, "O_O_bonds": 0}, "structure_from_the_learned_potentials": {"cell_angstrom": [10.5, 10.5, 30.0], "elements": "Si Si O O Si O Si O Si Si O O O O O O Si O O Si O O Si O O O O O Si O O O O Si O O Si Si O O Si O Si Si O O Si Si O O O O O O Si O O O O O O O Si O O Si O Si Si O O Si O O O Hf Hf O Hf Hf O Hf Hf O O O O O O Hf O O O O O O O O O Hf Hf O O O Hf Hf O O O Hf O O O O Hf O Hf O O Hf Hf O Hf Hf Hf Hf O O O O O Hf O Hf O O O O O Hf O O O Hf O Ba Ba O O Rb Ba O Ba O O Ba Rb Ba O", "tags": "101011110001111000100001101100000001100111100011101010011100011000010001112212221112122122111221222121121112122221211122121121211122221121211122111111111111111", "positions_angstrom": [[10.366, 5.183, 11.103], [3.743, 7.962, 6.368], [9.844, 6.489, 10.21], [6.683, 7.696, 8.263], [6.708, 7.204, 14.754], [1.384, 7.99, 9.622], [5.093, 0.768, 12.103], [2.691, 5.584, 9.359], [7.82, 4.75, 7.421], [2.595, 2.684, 7.697], [5.491, 1.182, 6.534], [3.473, 3.62, 13.122], [5.853, 7.401, 13.335], [5.134, 10.425, 13.407], [6.102, 10.464, 10.937], [7.615, 5.301, 8.939], [2.109, 6.927, 8.677], [10.08, 1.79, 8.534], [6.272, 6.799, 10.723], [6.416, 6.373, 9.147], [4.412, 10.348, 8.496], [3.906, 3.559, 8.017], [4.159, 0.345, 6.96], [8.181, 6.748, 14.088], [3.802, 6.68, 11.87], [9.396, 4.462, 7.258], [4.02, 1.006, 10.838], [1.045, 9.992, 13.072], [6.806, 7.455, 6.651], [1.114, 6.364, 7.545], [6.284, 1.548, 9.031], [2.072, 2.208, 9.134], [2.573, 7.153, 5.516], [4.028, 4.717, 9.138], [5.128, 5.672, 8.485], [10.483, 3.71, 10.263], [10.273, 7.987, 9.741], [6.64, 1.864, 7.465], [7.368, 5.939, 6.396], [5.735, 4.923, 12.519], [10.495, 10.434, 11.905], [9.075, 4.996, 12.141], [8.931, 5.314, 13.753], [9.496, 8.738, 6.723], [3.752, 9.564, 6.068], [1.523, 3.654, 7.024], [3.405, 3.024, 14.703], [0.571, 2.254, 9.752], [4.425, 3.965, 10.524], [0.493, 5.216, 5.328], [6.069, 5.978, 15.56], [6.892, 3.44, 7.188], [9.994, 9.144, 10.88], [9.544, 8.254, 8.284], [1.056, 6.641, 5.953], [1.177, 5.412, 11.892], [10.314, 5.372, 14.531], [0.561, 1.16, 10.945], [3.296, 7.754, 7.932], [2.926, 1.389, 6.807], [8.011, 1.134, 7.068], [9.137, 0.462, 12.549], [4.736, 3.714, 12.101], [10.473, 7.84, 5.771], [5.292, 7.533, 6.035], [9.605, 1.288, 7.04], [10.063, 10.273, 6.658], [5.154, 0.569, 9.721], [0.107, 3.94, 6.32], [7.954, 8.522, 6.181], [10.096, 2.412, 5.931], [5.323, 6.472, 12.082], [0.647, 2.222, 20.99], [8.661, 9.539, 20.216], [1.895, 4.002, 22.855], [8.615, 0.501, 24.237], [6.671, 4.019, 15.741], [4.613, 7.507, 22.662], [3.368, 0.503, 24.246], [6.029, 2.253, 23.136], [5.972, 5.726, 20.937], [1.625, 10.344, 15.071], [9.94, 3.749, 20.366], [9.866, 4.005, 22.651], [8.625, 6.926, 19.183], [9.865, 0.504, 22.655], [4.664, 2.257, 24.613], [5.78, 3.971, 18.824], [4.614, 0.507, 22.659], [0.782, 5.753, 23.137], [2.889, 10.337, 16.81], [2.885, 1.474, 14.659], [5.719, 2.236, 20.974], [9.863, 7.505, 22.652], [1.894, 7.505, 22.856], [3.317, 8.617, 19.323], [9.912, 2.256, 24.611], [7.472, 9.254, 24.66], [7.472, 5.749, 24.666], [9.829, 7.825, 20.487], [6.029, 9.253, 23.139], [4.938, 3.039, 15.292], [0.614, 9.294, 21.046], [2.222, 2.254, 24.672], [1.865, 9.135, 18.067], [10.103, 0.539, 20.426], [6.767, 0.843, 18.624], [2.223, 9.254, 24.671], [0.405, 5.717, 21.013], [3.367, 7.504, 24.248], [7.144, 0.503, 22.845], [4.614, 4.011, 22.661], [1.894, 0.504, 22.858], [8.404, 1.7, 20.718], [0.781, 2.253, 23.14], [2.945, 3.889, 19.504], [6.982, 5.772, 19.061], [0.868, 7.39, 18.934], [9.913, 9.25, 24.611], [8.618, 7.5, 24.238], [7.601, 2.749, 18.518], [7.471, 2.251, 24.66], [6.811, 0.506, 20.545], [4.702, 7.688, 20.377], [0.78, 9.253, 23.14], [1.856, 5.686, 19.653], [7.144, 4.004, 22.846], [9.575, 2.285, 18.662], [2.397, 3.957, 15.512], [0.566, 10.481, 18.668], [7.141, 7.501, 22.853], [3.367, 4.003, 24.247], [9.913, 5.751, 24.608], [8.617, 4.001, 24.236], [3.496, 6.032, 20.676], [7.99, 4.1, 14.3], [4.664, 5.754, 24.623], [5.908, 9.241, 21.018], [2.221, 5.754, 24.667], [4.667, 4.054, 20.49], [5.678, 7.205, 18.754], [0.453, 4.522, 18.746], [4.666, 9.256, 24.617], [6.027, 5.751, 23.144], [7.327, 2.265, 16.552], [5.3, 0.335, 15.953], [8.868, 10.338, 16.948], [6.976, 8.63, 15.436], [5.589, 2.329, 12.315], [7.965, 2.648, 11.07], [2.276, 6.215, 13.837], [1.022, 8.636, 16.206], [7.66, 9.0, 12.356], [7.74, 4.724, 17.377], [8.124, 4.251, 19.971], [1.619, 2.44, 17.629], [0.263, 2.747, 13.612], [9.942, 6.213, 16.906], [0.238, 0.922, 15.712]]}, "structure_after_r2SCAN": {"cell_angstrom": [10.5, 10.5, 30.0], "elements": "Si Si O O Si O Si O Si Si O O O O O O Si O O Si O O Si O O O O O Si O O O O Si O O Si Si O O Si O Si Si O O Si Si O O O O O O Si O O O O O O O Si O O Si O Si Si O O Si O O O Hf Hf O Hf Hf O Hf Hf O O O O O O Hf O O O O O O O O O Hf Hf O O O Hf Hf O O O Hf O O O O Hf O Hf O O Hf Hf O Hf Hf Hf Hf O O O O O Hf O Hf O O O O O Hf O O O Hf O Ba Ba O O Rb Ba O Ba O O Ba Rb Ba O", "tags": "101011110001111000100001101100000001100111100011101010011100011000010001112212221112122122111221222121121112122221211122121121211122221121211122111111111111111", "positions_angstrom": [[10.374, 5.145, 11.01], [3.743, 7.962, 6.368], [9.865, 6.449, 10.122], [6.683, 7.696, 8.263], [6.736, 7.082, 14.671], [1.385, 7.999, 9.61], [5.126, 0.725, 12.086], [2.684, 5.572, 9.338], [7.82, 4.75, 7.421], [2.595, 2.684, 7.697], [5.491, 1.182, 6.534], [3.502, 3.569, 13.024], [5.782, 7.327, 13.327], [5.185, 10.338, 13.358], [6.132, 10.447, 10.901], [7.615, 5.301, 8.939], [2.109, 6.927, 8.677], [10.08, 1.79, 8.534], [6.295, 6.799, 10.719], [6.416, 6.373, 9.147], [4.412, 10.348, 8.496], [3.906, 3.559, 8.017], [4.159, 0.345, 6.96], [8.156, 6.627, 13.897], [3.81, 6.581, 11.773], [9.396, 4.462, 7.258], [4.03, 0.963, 10.845], [1.175, 9.87, 12.887], [6.806, 7.455, 6.651], [1.114, 6.364, 7.545], [6.284, 1.548, 9.031], [2.072, 2.208, 9.134], [2.573, 7.153, 5.516], [4.028, 4.717, 9.138], [5.128, 5.672, 8.485], [10.49, 3.68, 10.191], [10.273, 7.961, 9.722], [6.64, 1.864, 7.465], [7.368, 5.939, 6.396], [5.781, 4.876, 12.46], [10.515, 10.352, 11.867], [9.066, 4.913, 11.985], [8.918, 5.2, 13.589], [9.496, 8.738, 6.723], [3.752, 9.564, 6.068], [1.523, 3.654, 7.024], [3.435, 2.952, 14.592], [0.575, 2.228, 9.739], [4.46, 3.916, 10.476], [0.493, 5.216, 5.328], [6.174, 5.852, 15.51], [6.892, 3.44, 7.188], [9.952, 9.104, 10.846], [9.544, 8.254, 8.284], [1.056, 6.641, 5.953], [1.192, 5.382, 11.78], [10.314, 5.279, 14.334], [0.511, 1.124, 10.915], [3.296, 7.754, 7.932], [2.926, 1.389, 6.807], [8.011, 1.134, 7.068], [9.204, 0.349, 12.62], [4.785, 3.669, 12.045], [10.473, 7.84, 5.771], [5.292, 7.533, 6.035], [9.605, 1.288, 7.04], [10.063, 10.273, 6.658], [5.162, 0.561, 9.717], [0.107, 3.94, 6.32], [7.954, 8.522, 6.181], [10.096, 2.412, 5.931], [5.324, 6.415, 12.043], [0.588, 2.067, 20.637], [8.542, 9.384, 19.96], [1.839, 3.812, 22.502], [8.559, 0.311, 23.884], [6.734, 3.842, 15.609], [4.558, 7.317, 22.309], [3.312, 0.313, 23.894], [5.973, 2.063, 22.783], [5.895, 5.538, 20.595], [1.742, 10.246, 14.864], [10.018, 3.708, 20.022], [9.81, 3.815, 22.298], [8.504, 6.777, 18.931], [9.809, 0.314, 22.302], [4.608, 2.067, 24.26], [5.791, 3.77, 18.505], [4.558, 0.317, 22.306], [0.726, 5.563, 22.784], [2.884, 10.2, 16.685], [2.963, 1.388, 14.494], [5.648, 2.026, 20.592], [9.807, 7.314, 22.299], [1.838, 7.315, 22.504], [3.071, 7.78, 18.875], [9.856, 2.066, 24.258], [7.416, 9.064, 24.308], [7.416, 5.559, 24.313], [9.745, 7.676, 20.173], [5.973, 9.063, 22.786], [4.943, 2.964, 15.199], [0.549, 9.15, 20.687], [2.166, 2.064, 24.319], [1.75, 8.904, 17.763], [10.001, 0.406, 20.078], [6.658, 0.599, 18.299], [2.167, 9.064, 24.318], [0.447, 5.607, 20.652], [3.311, 7.314, 23.895], [7.088, 0.313, 22.492], [4.558, 3.821, 22.308], [1.838, 0.314, 22.505], [8.252, 1.488, 20.309], [0.725, 2.063, 22.787], [2.974, 3.847, 19.018], [6.955, 5.567, 18.763], [0.589, 7.319, 18.582], [9.857, 9.06, 24.258], [8.562, 7.31, 23.885], [7.576, 2.532, 18.411], [7.415, 2.061, 24.307], [6.709, 0.214, 20.199], [4.65, 7.329, 20.085], [0.724, 9.063, 22.787], [1.926, 5.704, 19.251], [7.088, 3.813, 22.493], [9.59, 2.163, 18.398], [2.374, 3.858, 15.351], [0.446, 10.281, 18.319], [7.085, 7.311, 22.5], [3.311, 3.813, 23.894], [9.857, 5.561, 24.255], [8.561, 3.811, 23.883], [3.412, 5.715, 20.548], [8.015, 3.959, 14.127], [4.608, 5.564, 24.27], [5.731, 8.992, 20.643], [2.165, 5.564, 24.314], [4.594, 3.846, 20.149], [5.635, 6.978, 18.437], [0.494, 4.487, 18.396], [4.61, 9.066, 24.264], [5.971, 5.561, 22.791], [7.368, 2.086, 16.363], [5.31, 0.252, 15.94], [8.849, 10.316, 16.572], [7.069, 8.522, 15.294], [5.633, 2.282, 12.278], [8.05, 2.496, 11.124], [2.247, 6.174, 13.768], [1.122, 8.457, 15.884], [7.621, 8.956, 12.372], [7.828, 4.512, 17.182], [8.147, 4.096, 19.753], [1.594, 2.292, 17.43], [0.406, 2.728, 13.456], [9.825, 6.123, 16.67], [0.337, 0.799, 15.442]]}, "run_times": ["melt and quench of 2 cells with the learned potential PET-MAD, 64 runs (159 atoms): 1,761 to 6,635 s each on 4 vCPUs (AMD EPYC, Intel Xeon).", "r²SCAN relaxation, 123 runs (159 atoms): 126 to 4,817 s each on 16 vCPUs (AMD EPYC, Intel Xeon).", "HSE06 single point, 4 runs (159 atoms): 655 to 1,001 s each on 16 vCPUs (Intel Xeon)."]}